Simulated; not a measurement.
{"formula": "Bi6SnSe10", "space_group": "R-3m", "property": "lattice thermal conductivity", "of": {"temperature_K": 300}, "method": {"name": "the phonons' Boltzmann equation with three-phonon, four-phonon and isotope scattering, and wave-like tunnelling between branches, on forces from r²SCAN+rVV10", "program": "The DFT code, phono3py 4.13 and FourPhonon 1.3, with our own scripts for the force constants", "known_error": "Our test against measurement left out runs that failed such a check."}, "notes": ["The crystal is taken as perfectly ordered, and any mixing of its elements on one kind of site, as in a solid solution, would usually lower the conductivity, and greatly if their masses differ widely.", "An element's sites are numbered in the order in which the structure lists them.", "Wavevectors q are in the reciprocal axes of the conventional cell.", "The vibrations are calculated without spin–orbit coupling, which can shift them with such heavy atoms.", "The remaining notes are on the crystal's structure and ground state.", "Without spin–orbit coupling, the gap in r²SCAN+rVV10 of a compound of Pb, Bi or Po can be far wider than the real one, as it is in PbTe and Bi₂Te₃.", "With spin–orbit coupling a gap in r²SCAN+rVV10 is usually too narrow, so it needn't be nearer the real one than the gap without."], "caution": "Some of these results are doubtful; see the notes after them.", "values": {"conductivity_W_per_m_K": null}, "structure": {"cell": {"a": 4.154, "c": 98.286}, "sites": [["Bi", "6c", 0, 0, 0.2359], ["Bi", "6c", 0, 0, 0.2956], ["Bi", "6c", 0, 0, 0.4701], ["Sn", "3a", 0, 0, 0], ["Se", "6c", 0, 0, 0.0534], ["Se", "6c", 0, 0, 0.1171], ["Se", "6c", 0, 0, 0.1808], ["Se", "6c", 0, 0, 0.3512], ["Se", "6c", 0, 0, 0.415]], "relaxed_in": "r²SCAN+rVV10", "starting_structure": "a guess, made by putting other elements into another crystal's structure, and relaxing or resizing it with learned potentials"}, "ground_state": {"method": "r²SCAN+rVV10", "program": "dft", "energy_above_hull_meV_per_atom": 4, "magnetic_order": "none"}, "notes_on_the_results": {"notes": ["The conductivity isn't settled, since much of the heat would pass by tunnelling between modes, which this method overestimates in a crystal of weakly bound layers, chains or molecules.", "The solution itself came to 1.44 W/(m K), as a mean over directions. That and the figures below may be far off, and count as no values. The force constants were fitted to the forces in 82 randomly displaced supercells, with Born charges found by perturbation theory with r²SCAN.", "By direction, the solution came to 1.78 W/(m K) in the plane of a and b, and 0.78 along c. These values by direction aren't settled, since the mesh of phonons is too coarse for them.", "The heat capacity is 1.41 MJ/(m³ K). In displacements as large as classical thermal motion's, the cubic forces are 21% of the harmonic ones. The strongest bonds set that figure, which says little of a loosely held atom. Over all the modes, most of which carry little heat, the phonons' widths are on average 4.6% of their frequencies. Four-phonon collisions make 8% of the scattering of those that carry the heat.", "Half of the heat is carried by phonons below 31 cm⁻¹, and nine tenths below 96, in a spectrum that reaches 181. Half is carried by free paths of over 19 nm, in modes that hold 1.6% of the heat capacity. Half is carried by phonons that are faster than 1.5 km/s, and half by those that live longer than 12 ps. These medians follow whichever modes still carry the heat, so more scattering can raise them.", "By frequency, in steps of 20 cm⁻¹ from zero, the shares of the heat are 21, 50, 12, 4, 4 and 4%, with 5% above 120. By branch, counted from the lowest at each wavevector, the first 6 carry 14, 11, 16, 8, 6 and 5%, and the other 45 together 40%.", "These are the 8 modes with the largest shares of the heat on this mesh of 441 wavevectors, each with its number of equivalent wavevectors, its frequency, speed and lifetime, and their joint share: branch 3 at q = (0, 0, 1/3), ×2, 3 cm⁻¹, 2.3 km/s, 2,400 ps, 4.7%; branch 1 at q = (0, 1/7, 1), ×6, 20 cm⁻¹, 1.8 km/s, 21 ps, 1.6%; branch 2 at q = (0, 1/7, 1/3), ×6, 21 cm⁻¹, 1.9 km/s, 16 ps, 1.5%; branch 1 at q = (0, 1/7, 4/3), ×6, 20 cm⁻¹, 1.7 km/s, 23 ps, 1.5%; branch 2 at q = (1/7, 0, 0), ×6, 22 cm⁻¹, 1.8 km/s, 16 ps, 1.4%; branch 1 at q = (0, 1/7, 2/3), ×6, 21 cm⁻¹, 1.4 km/s, 26 ps, 1.4%; branch 3 at q = (0, 0, 2/3), ×2, 5 cm⁻¹, 2.2 km/s, 620 ps, 1.2%; branch 3 at q = (1/7, 0, 1/3), ×6, 23 cm⁻¹, 1.8 km/s, 15 ps, 1.2%. The modes nearest Γ also stand for the longer waves that the mesh misses, so their shares, and those of the lowest frequencies, depend on the mesh.", "It would be 8% higher without four-phonon scattering, the same with one isotope of each element, and 1% lower by relaxation times, which treat every collision as resisting the flow. Tunnelling between modes gives 22% of it, or 0.31 W/(m K), which is left out of the shares of the heat above. Our own correction for the longest sound waves, which phono3py's mesh samples poorly, has taken 34% off the conductivity. In grains of 100 nm, whose walls scatter every phonon, it is 1.14 W/(m K), or 79% as much. That includes 0.24 W/(m K) of tunnelling, which was calculated again with the walls' scattering added to the modes' widths. Of the heat in those grains, tunnelling aside, half is carried below 37 cm⁻¹ and nine tenths below 102, and the lowest three branches carry 35%. Tunnelling isn't calculated again for the mean values without four-phonon scattering and with one isotope of each element, but is held at 0.31 W/(m K).", "By the fitted force constants, the lowest optical mode at Γ is 13 cm⁻¹, moving the atoms mostly perpendicular to c, with 60% of its kinetic energy on Bi (32% on Bi2 and 16% on Bi3), 30% on Se and 10% on Sn; and the lowest mode of the waves that double the cell, at q = (0, 0, 3/2), is 8 cm⁻¹, moving the atoms mostly perpendicular to c, with 54% of its kinetic energy on Bi (37% on Bi2), 35% on Se (13% on Se1 and 13% on Se4) and 11% on Sn. Under 40 cm⁻¹ the fit can be off by tens of cm⁻¹, and can hide a weak instability. A mode can be low because its atoms are heavy, so these shares needn't show which atom is held most loosely.", "At 300 K its phonons are strongly damped. Heat then also shifts their frequencies, which is left out, and can change the value by a third or more.", "A separate calculation of its harmonic spectrum, by frozen waves, found no imaginary mode at its own wavevectors."]}, "run_times": {"this_property": ["Drawing of randomly displaced supercells: 2 s on 4 vCPUs (AMD EPYC).", "r²SCAN+rVV10 single point, 86 runs: from 21 s (51 atoms, 8 k-points) to 96 s (85 atoms, 12 k-points) on 16 vCPUs, summing to 56 min.", "r²SCAN DFPT permittivity and Born charges with their ground state (17 atoms, 100 k-points, further k-points of its own for the field's response): 3.9 min on 16 vCPUs (Intel Xeon).", "phono3py and FourPhonon, phonon Boltzmann transport with three-phonon scattering and randomly sampled four-phonon processes, after a fit of force constants to given forces (17 atoms, 441 three-phonon q-points): 6.0 min on 16 vCPUs (Intel Xeon).", "Together these used 17 vCPU-hours."]}}